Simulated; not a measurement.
{"formula": "MgMnIr2", "space_group": "P4/mmm", "property": "orbital make-up of the electronic states", "method": {"name": "r²SCAN, with Löwdin's projections of the states", "program": "our DFT code", "known_error": "In our tests on 61 crystals, our DFT code and VASP agreed within 0.05 eV on a centre and 1 point on a share nine times in ten, but another choice of orbitals often changes a share by 10 to 60% of itself, and typically moves a centre by 0.1 eV, or by 0.3 for an early metal's d and 0.7 for a metal's p."}, "notes": ["Our DFT code projects the states on free atoms' orbitals, made orthogonal by Löwdin's method, and our own script averages over energy, so counts and shares are approximate.", "A shell's centre is the mean energy of the middle 80% of its filled states, over all its element's atoms, and its marks are the means around their 10% and 90% points. Its count includes its share of the bonds, so a formally empty shell has one too.", "Energies are from the Fermi level, and states are counted down to −12 eV. A shell may have gaps between its marks, so its centre is a mean and needn't be a level. Weight in a distant band can pull a mark far out, and the centre too.", "Densities of states are of both spins, and are converged to about 5%, except beside narrow peaks and in dips. Those at the Fermi level are averaged over about 0.1 eV, so beside a steep edge they take in its tail.", "The rest of the states lies in shells that aren't named, such as most elements' outer s, or in no orbital, as between the atoms. Most metals' empty p shells aren't projected on, so their neighbours' counts and shares take in part of that weight.", "These states are calculated without spin–orbit coupling, which would split Ir 5d.", "The remaining notes are on the crystal's structure and ground state.", "r²SCAN can give a metal moments that are too large, or that the real one lacks, and can choose the wrong order."], "structure": {"cell": {"a": 4.303, "c": 3.044}, "sites": [["Mg", "1a", 0, 0, 0], ["Mn", "1c", 0.5, 0.5, 0], ["Ir", "2e", 0, 0.5, 0.5]], "relaxed_in": "r²SCAN", "starting_structure": "a calculated one from the Open Quantum Materials Database"}, "values": {"filled_shells": {"Mn 3d": {"electrons_per_atom": 5.5, "centre_eV": -2.88, "lower_mark_eV": -4.9, "upper_mark_eV": -1.0}, "Ir 5d": {"electrons_per_atom": 8.3, "centre_eV": -2.77, "lower_mark_eV": -4.9, "upper_mark_eV": -1.0}}, "states_at_the_fermi_level_per_eV_per_atom": 0.42, "mean_states_per_eV_per_atom_in_ranges_from_the_fermi_level": {"−1.5 to 0 eV": 0.92, "−0.3 to 0 eV": 0.42, "0 to 0.3 eV": 0.46, "0 to 1.5 eV": 0.36}, "shares_at_the_fermi_level_percent": {"Ir 5d": 56, "Mn 3d": 24, "the rest": 20}, "states_at_the_fermi_level_per_eV_per_atom_of_its_element": {"Mn 3d": 0.41, "Ir 5d": 0.47}}, "ground_state": {"method": "r²SCAN", "program": "our DFT code", "energy_above_hull_meV_per_atom": 42, "magnetic_order": "antiferromagnetic"}, "notes_on_the_results": {"notes": ["Within 1.5 eV of the Fermi level the density of states, per eV and atom and averaged over about 0.1 eV, is highest (1.83) at the lower end of that range. Within 1.5 eV of the Fermi level it is lowest (0.20) at +1.05 eV."]}, "run_times": {"this_property": ["Our DFT code, r²SCAN single point with density of states (16 atoms, 200 k-points, 1,500-point k-mesh for the density of states, spin-polarised): 36 s on 16 vCPUs (AMD EPYC)."]}}